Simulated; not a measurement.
{"formula": "CrRh2Pt3", "space_group": "Fddd", "property": "relaxed structure and formation energy", "method": {"name": "r²SCAN", "program": "dft", "known_error": "On magnetic metals in our tests, it missed measured formation enthalpies by 0.08 eV per atom and volumes by 2% on average. Its competing phases and elements may have used any of our builds. Put on one zero, their energies agreed within 0.13 meV per atom in nine of ten, but about one magnetic run in fifty ended in another state."}, "notes": ["A learned potential took the relaxation's first steps, and DFT finished it. No distortion of lower symmetry was looked for, except any that an order of spins or orbitals brings, so the crystal may be unstable against one.", "The values with spin–orbit coupling rest on a further run, with no atom moved and the spins started along c. All the others leave it out.", "The hull is built from a list of measured and predicted phases of these elements, in the same method. Most of those were relaxed by a learned potential and then loosely by DFT, which in a few left the potential's cell as it was.", "In our tests the cohesive energies of 22 transition metals missed by 0.4 eV per atom on average, and a compound carries its elements' errors in proportion.", "The states at the Fermi level are averaged over about 0.1 eV.", "A label such as Pt1 counts that element's sites, in the structure's order.", "The formation energy is relative to antiferromagnetic bcc Cr, fcc Rh and fcc Pt.", "Our list of phases has no other structure of this formula, so none was compared.", "r²SCAN puts the magnetic metals Cr, Fe and Co too low in energy beside many of their compounds, so one that has been made can seem unstable, most of all where that element is among its competing phases. In our tests, the formation energies of CoSb, Co₂P, Zr₂Co, HfCo₂, FeGe, FeSi and Cr₃Si lay about 0.1 to 0.2 eV per atom above measured ones, but those of Pt's alloys with Cr or Fe (CrPt₃, FePt, FePt₃ and Fe₃Pt) lay about as far below.", "r²SCAN can give a metal moments that are too large, or that the real one lacks, and can choose the wrong order."], "caution": "Some of these results are doubtful; see the notes after them.", "structure": {"origin_choice": 2, "cell": {"a": 5.444, "b": 7.751, "c": 16.446}, "sites": [["Cr", "8a", 0.125, 0.125, 0.125], ["Rh", "16g", 0.125, 0.125, 0.4598], ["Pt", "8b", 0.125, 0.125, 0.625], ["Pt", "16g", 0.125, 0.125, 0.2936]], "relaxed_in": "r²SCAN", "before_relaxation": {"source": "a calculated one from the Alexandria database", "space_group": "Fddd", "origin_choice": 2, "cell": {"a": 5.488, "b": 7.779, "c": 16.551}, "sites": [["Cr", "8a", 0.125, 0.125, 0.125], ["Rh", "16g", 0.125, 0.125, 0.4586], ["Pt", "8b", 0.125, 0.125, 0.625], ["Pt", "16g", 0.125, 0.125, 0.2928]]}}, "values": {"formation_energy_eV_per_atom": -0.189, "energy_above_hull_meV_per_atom": 34, "cohesive_energy_eV_per_atom": 5.42, "band_gap_eV": 0.0, "states_at_fermi_level_per_eV_per_atom": 1.15, "unenhanced_sommerfeld_coefficient_mJ_per_K2_per_mol_of_atoms": 2.72, "density_g_per_cm3": 16.14, "volume_Å3_per_atom": 14.46, "magnetic_order": "antiferromagnetic", "kind_of_order_is_decided_in_this_method": true, "net_moment_μB_per_formula_unit": 0.0, "formation_energy_with_spin_orbit_eV_per_atom": -0.188, "band_gap_with_spin_orbit_eV": 0.0, "states_at_fermi_level_with_spin_orbit_per_eV_per_atom": 1.16, "dimensions_of_bonding": 3, "is_polar": false, "nearest_neighbours_Å": {"Rh–Rh": 2.71, "Cr–Pt": 2.72, "Rh–Pt": 2.72}, "neighbours": {"Cr": "8 Pt (6 at 2.72 and 2 at 2.77 Å) and 4 Rh at 2.75 Å [cuboctahedron]", "Rh": "2 Rh at 2.71 Å, 8 Pt at 2.72 to 2.75 Å and 2 Cr at 2.75 Å [cuboctahedron]", "Pt1": "6 Rh (2 at 2.72 and 4 at 2.75 Å), 4 Pt at 2.72 Å and 2 Cr at 2.72 Å [cuboctahedron]", "Pt2": "3 Cr (2 at 2.72 and 1 at 2.77 Å), 4 Pt (2 at 2.72 and 2 at 2.77 Å) and 5 Rh (2 at 2.72, 1 at 2.73 and 2 at 2.74 Å) [cuboctahedron]"}, "lowest_mixture_of_other_formulas": [{"formula": "CrPt3", "space_group": "Pm-3m", "share_of_atoms": 0.5, "formation_energy_eV_per_atom": -0.334, "structure_is_from": "the Materials Project"}, {"formula": "Rh8Pt", "space_group": "I4/mmm", "share_of_atoms": 0.375, "formation_energy_eV_per_atom": -0.012, "structure_is_from": "Alexandria"}, {"formula": "CrPt2", "space_group": "I4/mmm", "share_of_atoms": 0.125, "formation_energy_eV_per_atom": -0.413, "structure_is_from": "our own calculations"}], "energy_above_that_mixture_meV_per_atom": 34}, "notes_on_the_results": {"notes": ["In its magnetic order, a distortion shifts atoms by up to 0.02 Å, which is averaged out in the structure that is given."]}, "run_times": {"relaxation_and_ground_state": ["The learned potential PET-OMat, first guess at the structure, which DFT may not use (12 atoms): 10 s on 4 vCPUs (Intel Xeon).", "r²SCAN single point, 2 runs (12 atoms, spin-polarised): 44 s (48 k-points) and 92 s (189 k-points, light settings) on 4 vCPUs.", "r²SCAN relaxation, 2 runs (spin-polarised, 5 steps): 17 s (12 atoms, 256 k-points) and 33 s (24 atoms, 144 k-points) on 16 vCPUs (AMD EPYC).", "r²SCAN single point, 3 runs (12 atoms, spin-polarised, light settings): from 49 s to 70 s (both of those: 189 k-points) on 4 vCPUs (Intel Xeon), summing to 3.0 min.", "r²SCAN single point, 8 runs (spin-polarised): from 12 s (12 atoms, 360 k-points, light settings) to 63 s (24 atoms, 180 k-points, light settings) on 16 vCPUs (AMD EPYC), summing to 4.9 min.", "r²SCAN single point with band energies (24 atoms, 270 k-points, bands at 176 k-points, spin-polarised): 1.8 min on 16 vCPUs (AMD EPYC).", "r²SCAN single point with density of states (24 atoms, 60 k-points, 480-point k-mesh for the density of states, spin-polarised): 60 s on 16 vCPUs (AMD EPYC).", "r²SCAN+SOC single point with density of states (24 atoms, 60 k-points, 480-point k-mesh for the density of states): 3.2 min on 16 vCPUs (AMD EPYC).", "Together these used 3.5 vCPU-hours."]}}